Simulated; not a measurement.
{"material": "amorphous Al₆₁Si₃₉ oxide", "nominal_atomic_percent": {"Al": 22.63, "O": 62.89, "Si": 14.47}, "how_its_cells_were_made": "The learned potential PET-MAD-S 1.6 cooled 6 melts of about 97 atoms (starting temperature 3500 to 4000 K) at 78 to 89 K/ps, with its pressure corrected to DFT's, to 45% of their starting temperature, and then to 300 K in a few ps. VASP, in r²SCAN+rVV10 without spin, then relaxed each glass's atoms and volume at 0 K. Springs kept the hot anions from pairing. So fast a quench leaves more disorder than a real glass has, and the composition may really crystallise or unmix.", "cells": 6, "density": {"method": "The volume that VASP's r²SCAN+rVV10 gave after the learned potential's quench.", "known_error": "It was 4% from the measured density (root mean square) in 45 oxide glasses and dense films.", "g_per_cm3": 2.75}, "thermal_conductivity": {"method": "Calculated by the harmonic theory of Allen and Feldman, in r²SCAN+rVV10 without spin, by our plane-wave PAW DFT code. That relaxed each cell's atoms again at its volume, to 0.003 eV/Å, and found its force constants by perturbation theory, at 500 eV and Γ. They were interpolated to 4×4×4 wavevectors, with the long-ranged forces of the Born charges. A mode's diffusivity sums its couplings to the others by the heat flux, and we gave that sum's delta function a Gaussian's standard deviation of 1.5 to 1.6 meV, which is four spacings of the lower half of the modes. The modes have Bose–Einstein statistics, and the structure is frozen at every temperature. Anharmonicity, the long free paths of sound waves, any electrons' heat and a film's interfaces are left out.", "known_error": "It usually reads low, and it failed its check on films. For about 55 bulk oxide glasses at room temperature, it gave a median 0.8 of the measured value, and 0.65 to 1.1 for eight in ten. About a quarter of those were measured as diffusivities, which we multiplied by our own heat capacities. For 19 oxide and nitride films the median was 0.8 too, but that range was 0.5 to 1.6, and it predicted the changes between one laboratory's films no better than assuming none. In–Zn and In–Ga–Zn oxides read 0.45 to 0.75, and no oxide of Hf or Zr could be checked. Other temperatures are nearly unchecked, and the cold values can be much lower still, as Si₃N₄'s was at 100 K.", "numerical_tests": "In tests on three to fourteen oxide cells each, other k-points, a higher cutoff or HSE06 moved the value at 300 K by under 2%. Twice the atoms moved Al₂O₃'s by 2%, and SiO₂'s by −1 ± 8%. VASP's force constants, with our own sum, agreed within 3% in two cells.", "at_300_k_w_per_m_k": 1.13, "its_standard_error_over_the_cells": 0.05, "by_cell_at_300_k_w_per_m_k": {"1": 0.932, "2": 1.06, "3": 1.18, "4": 1.14, "5": 1.22, "6": 1.23}, "thermal_diffusivity_at_300_k_mm2_per_s": 0.534, "by_temperature_w_per_m_k": {"100 K": 0.485, "150 K": 0.725, "200 K": 0.902, "250 K": 1.03, "300 K": 1.13, "400 K": 1.25, "500 K": 1.33, "600 K": 1.38}}, "minimum_thermal_conductivity": {"method": "Cahill and Pohl's formula, for comparison, with the speeds of sound from Voigt's averages of VASP's r²SCAN+rVV10 elastic constants. For those a learned potential proposed how the ions follow a strain.", "known_error": "For about 75 oxides and nitrides, the value at 300 K was a median 1.0 times the measured one, and 0.7 to 1.6 for eight in ten. Such cells' Young's moduli average about a fifth under the measured ones, so the speeds are probably a tenth low.", "longitudinal_and_transverse_speeds_km_per_s": [6.96, 3.98], "at_300_k_w_per_m_k": 1.3, "at_high_temperature_w_per_m_k": 1.6}, "thermodynamics": {"method": "Our harmonic sums over the same r²SCAN+rVV10 modes of our DFT code, at constant volume.", "known_error": "They weren't checked against measurements. They leave out anharmonicity, expansion, the glass transition and the configurational entropy.", "heat_capacity_j_per_g_k": {"100 K": 0.245, "150 K": 0.41, "200 K": 0.553, "250 K": 0.671, "300 K": 0.767, "400 K": 0.907, "500 K": 0.997, "600 K": 1.06}, "vibrational_entropy_at_300_k_j_per_k_and_mole_of_atoms": 13.6, "zero_point_energy_mev_per_atom": 96.7}, "vibrations": {"method": "Our sums over the same harmonic r²SCAN+rVV10 modes and Allen–Feldman diffusivities of our DFT code, with the cells pooled. A participation ratio is 1 where all atoms share a mode's energy equally.", "known_error": "They weren't checked against measurements. In four cells of various glasses, VASP's wavenumbers agreed within about 5 cm⁻¹ (root mean square). So small a cell describes the lowest band poorly, and overstates a localised mode's participation ratio.", "columns": ["per cent of the modes", "their mean diffusivity in mm²/s", "per cent of the conductivity at 300 K", "their mean participation ratio at Γ", "per cent of the infrared intensity at Γ, by the Born charges of every cell"], "by_wavenumber_per_cm": {"0 to 100": [3.5, 1.094, 11.5, 0.4, 0.3], "100 to 200": [11.8, 0.725, 24.6, 0.49, 1.3], "200 to 300": [13.6, 0.624, 22.8, 0.49, 3.3], "300 to 400": [13.9, 0.504, 16.8, 0.47, 7.8], "400 to 500": [11.4, 0.412, 9.8, 0.46, 9.4], "500 to 600": [9.2, 0.366, 5.9, 0.4, 8.9], "600 to 700": [8.6, 0.332, 4.1, 0.34, 11.5], "700 to 800": [7.8, 0.263, 2.3, 0.3, 12.3], "800 to 900": [5.6, 0.211, 1.1, 0.17, 13.3], "900 to 1000": [4.5, 0.118, 0.4, 0.1, 7.0], "1000 to 1100": [5.0, 0.158, 0.4, 0.11, 12.1], "1100 to 1200": [4.0, 0.224, 0.3, 0.09, 11.2], "1200 to 1300": [1.0, 0.16, 0.0, 0.04, 1.6]}}, "dielectric_response": {"method": "Perturbation theory in r²SCAN+rVV10 by our DFT code, on a shifted 2×2×2 mesh, with the ions' part from the harmonic modes at Γ. One soft mode can dominate that part in a cell, so these are medians over every cell.", "known_error": "These weren't themselves checked against measurements. In 356 oxide cells both constants were a median 2% above those of a method in VASP, whose static constant erred by about 25% against measured oxides. That one was 1.6 to 1.8 times too high for five of nine films with much La or Zr, and only 0.4 to 0.6 of the four highest measured constants, those of Nb₂O₅, SrTa₂O₆, LaLuO₃ and a bismuth borate.", "electronic_dielectric_constant": 2.55, "static_dielectric_constant": 6.49, "mean_born_charges_e": {"Al": 2.76, "O": -1.73, "Si": 3.17}}, "run_times": ["r²SCAN+rVV10 relaxation, perturbation theory with a field and Allen–Feldman sums in our DFT code, 6 runs (97 atoms): 290 to 380 s each on 16 vCPUs (AMD EPYC)."]}